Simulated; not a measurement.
{"formula": "LaMnCoC2", "space_group": "I-4m2", "property": "altermagnetism and spin splitting", "method": {"name": "r²SCAN", "program": "dft", "known_error": "Its classing of a given order agreed with a second analysis for all 137 antiferromagnets in our tests, so it is as sure as the calculated order and structure."}, "notes": ["The remaining notes are on the crystal's structure and ground state.", "r²SCAN puts the magnetic metals Cr, Fe and Co too low in energy beside many of their compounds, so one that has been made can seem unstable, most of all where that element is among its competing phases.", "r²SCAN can give a metal moments that are too large, or that the real one lacks, and can choose the wrong order."], "caution": "The crystal's structure or ground state is in some doubt; see the notes after the results.", "structure": {"cell": {"a": 3.419, "c": 10.74}, "sites": [["La", "2a", 0, 0, 0], ["Mn", "2c", 0, 0.5, 0.25], ["Co", "2d", 0, 0.5, 0.75], ["C", "4e", 0, 0, 0.3406]], "relaxed_in": "r²SCAN", "starting_structure": "a guess, made by putting other elements into a known structure and scaling its cell"}, "values": {"is_altermagnet": false, "largest_spin_moment_within_a_sphere_μB": 1.81}, "ground_state": {"method": "r²SCAN", "program": "dft", "energy_above_hull_meV_per_atom": 127, "magnetic_order": "antiferromagnetic"}, "notes_on_the_results": {"notes": ["In the calculated order, spins are parallel out to 4.83 Å, and opposed in all of the Mn–Mn pairs at 5.89 Å and in none at 6.84 Å. The real crystal's pattern can be another.", "It isn't an altermagnet, since a translation takes one spin's atoms to the other's, which makes the two spins' bands the same at every k-point. None of the orders that were searched is one.", "The remaining notes are on the crystal's structure and ground state.", "The crystal's relaxation moved far from the starting structure."]}}